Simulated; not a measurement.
{"formula": "Ba2RhZrO6", "space_group": "Fm-3m", "property": "magnetocrystalline anisotropy and orbital moments", "method": {"name": "r²SCAN with spin–orbit coupling, by second variation with a local stand-in for r²SCAN's exchange–correlation kernel in the spins' response", "program": "dft", "known_error": "On 20 ferromagnetic metals in our tests, given their measured structures and orders, it had the measured easy direction for 15 and the anisotropy constant within a factor of two for 10, but another order can reverse its sign."}, "notes": ["These values belong to the calculated collinear order, which may well not be the real one, and another order would have others.", "The finest k-mesh has 343 points, with 85 empty bands and a smearing of 0.1 eV.", "By its cubic symmetry the crystal has no anisotropy of second order.", "The remaining notes are on the crystal's structure and ground state.", "Without a U, r²SCAN can turn an insulating oxide or halide with moments into a metal.", "r²SCAN can give a metal moments that are too large, or that the real one lacks, and can choose the wrong order."], "caution": "The crystal's structure or ground state is in some doubt; see the notes after the results.", "values": {"anisotropy_constant_MJ_per_m3": null}, "structure": {"cell": {"a": 8.185}, "sites": [["Ba", "8c", 0.25, 0.25, 0.25], ["Rh", "4a", 0, 0, 0], ["Zr", "4b", 0.5, 0.5, 0.5], ["O", "24e", 0.2452, 0, 0]], "relaxed_in": "r²SCAN", "starting_structure": "a calculated one from the Alexandria database"}, "ground_state": {"method": "r²SCAN", "program": "dft", "energy_above_hull_meV_per_atom": 16, "magnetic_order": "ferromagnetic"}, "notes_on_the_results": {"notes": ["None of the figures below is given as a value, since it is an oxide or a halide that comes out as a metal, which is often false and then spoils the anisotropy.", "Spin–orbit coupling is added to the collinear state by second variation. In r²SCAN the spin moments within atomic spheres are Rh 0.49, O 0.07 μB. The net spin moment gives μ₀M = 0.09 T.", "Orbital moments within atomic spheres, in second variation, with the spins along a, and positive where parallel to the atom's spin: Rh 0.084; O 0.006 μB.", "The remaining notes are on the crystal's structure and ground state.", "The Rh ions lie on a symmetry axis and, by a rough count from the net moment, may have their d level partly filled. Uniform strains that split it led to no clearly lower state, but no run started from a Jahn–Teller distortion that alternates from ion to ion. So r²SCAN could have missed a gap that needs such a distortion, or an order of the orbitals or charges.", "The ground state leaves out spin–orbit coupling, which is strong on Rh, and can change or remove the moments, and with them the order and any gap."]}, "run_times": {"this_property": ["r²SCAN single point with force-theorem magnetic anisotropy (10 atoms, 7×7×7 k-mesh, spin-polarised): 30 s on 4 vCPUs (AMD EPYC)."]}}